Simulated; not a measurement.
{"formula": "SrLaSi2", "space_group": "Amm2", "property": "relaxed structure and formation energy", "method": {"name": "r²SCAN", "program": "dft", "known_error": "On alloys and other crystals with few anions or none in our tests, it missed measured formation enthalpies by 0.05 eV per atom and volumes by 1.5% on average. Its competing phases and elements may have used any of our builds. Put on one zero, their energies agreed within 0.13 meV per atom in nine of ten, but about one magnetic run in fifty ended in another state."}, "notes": ["A learned potential took the relaxation's first steps, and DFT finished it. No distortion of lower symmetry was looked for, except any that an order of spins or orbitals brings, so the crystal may be unstable against one.", "The hull is built from a list of measured and predicted phases of these elements, in the same method. Most of those were relaxed by a learned potential and then loosely by DFT, which in a few left the potential's cell as it was.", "The states at the Fermi level are averaged over about 0.1 eV.", "A label such as Si1 counts that element's sites, in the structure's order.", "The formation energy is relative to fcc Sr (ferromagnetic in r²SCAN, unlike the real metal; the moments lower that metal by about 8 meV per Sr atom), double hcp La and diamond Si."], "caution": "Some of these results are doubtful; see the notes after them.", "structure": {"cell": {"a": 4.005, "b": 4.661, "c": 11.395}, "sites": [["Sr", "2a", 0, 0, 0], ["La", "2b", 0.5, 0, 0.2818], ["Si", "2a", 0, 0, 0.7113], ["Si", "2b", 0.5, 0, 0.581]], "relaxed_in": "r²SCAN", "before_relaxation": {"source": "a calculated one from the Alexandria database", "space_group": "Amm2", "cell": {"a": 3.999, "b": 4.632, "c": 11.402}, "sites": [["Sr", "2a", 0, 0, 0], ["La", "2b", 0.5, 0, 0.2829], ["Si", "2a", 0, 0, 0.7108], ["Si", "2b", 0.5, 0, 0.58]]}}, "values": {"formation_energy_eV_per_atom": -0.644, "energy_above_hull_meV_per_atom": 34, "cohesive_energy_eV_per_atom": 4.41, "band_gap_eV": 0.0, "states_at_fermi_level_per_eV_per_atom": 0.5, "unenhanced_sommerfeld_coefficient_mJ_per_K2_per_mol_of_atoms": 1.19, "density_g_per_cm3": 4.41, "volume_Å3_per_atom": 26.59, "magnetic_order": "ferromagnetic", "kind_of_order_is_decided_in_this_method": false, "net_moment_μB_per_formula_unit": 0.61, "dimensions_of_bonding": 3, "is_polar": true, "nearest_neighbours_Å": {"Si–Si": 2.49, "La–Si": 3.18, "Sr–Si": 3.21}, "neighbours": {"Sr": "7 Si (4 at 3.21, 1 at 3.29 and 2 at 3.35 Å), 6 La (2 at 3.78 and 4 at 3.95 Å) and 2 Sr at 4.00 Å", "La": "7 Si (4 at 3.18, 2 at 3.27 and 1 at 3.41 Å), 6 Sr (2 at 3.78 and 4 at 3.95 Å) and 2 La at 4.00 Å", "Si1": "2 Si at 2.49 Å (107° apart), 4 La at 3.18 Å and 3 Sr (1 at 3.29 and 2 at 3.35 Å)", "Si2": "2 Si at 2.49 Å (107° apart), 4 Sr at 3.21 Å and 3 La (2 at 3.27 and 1 at 3.41 Å)"}, "lowest_mixture_of_other_formulas": [{"formula": "LaSi", "space_group": "Cmcm", "share_of_atoms": 0.5, "formation_energy_eV_per_atom": -0.809, "structure_is_from": "the Materials Project"}, {"formula": "SrSi", "space_group": "Cmcm", "share_of_atoms": 0.5, "formation_energy_eV_per_atom": -0.547, "structure_is_from": "the Materials Project"}], "energy_above_that_mixture_meV_per_atom": 34}, "notes_on_the_results": {"notes": ["Another structure of this formula, one built by analogy with a form of BaLaSi₂, in space group Cmcm, lies 29 meV per atom below the crystal. That structure has a formation energy of −0.673 eV per atom and 27.1 Å³ per atom, and is listed with 8 atoms in its primitive cell. On its own mesh of k-points, that structure's gap is zero in r²SCAN.", "The magnetic order is undecided, since a rougher run with opposed spins, which are slight within the atomic spheres, ended near or below parallel spins and wasn't followed up. DFT often gives a metal weak moments that the real one lacks, so this one's may not be real."]}, "run_times": {"relaxation_and_ground_state": ["The learned potential PET-MAD, first guess at the structure, which DFT may not use (4 atoms): 13 s on 4 vCPUs (AMD EPYC).", "r²SCAN single point, 8 runs: from 8 s (4 atoms, 336 k-points, light settings) to 52 s (8 atoms, 168 k-points, spin-polarised, light settings) on 4 vCPUs (Intel Xeon), summing to 3.5 min.", "r²SCAN single point (8 atoms, 192 k-points, spin-polarised, light settings): 16 s on 16 vCPUs (Intel Xeon).", "r²SCAN relaxation, 3 runs (4 atoms): from 20 s (420 k-points, spin-polarised, 6 steps) to 1.7 min (1,920 k-points, spin-polarised, 6 steps) on 16 vCPUs (Intel Xeon), summing to 2.6 min.", "r²SCAN relaxation (4 atoms, 336 k-points, 5 steps): 20 s on 4 vCPUs (Intel Xeon).", "r²SCAN single point with band energies (4 atoms, 1,920 k-points, bands at 316 k-points, spin-polarised): 35 s on 16 vCPUs (Intel Xeon).", "Together these used 72 vCPU-minutes."]}}